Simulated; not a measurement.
{"formula": "TcH3C2O2Cl2", "space_group": "P-1", "property": "electronic permittivity and Born charges", "method": {"name": "HSE06 perturbation theory, with the ions held, on the structure from r²SCAN+rVV10, in its magnetic order", "program": "dft", "known_error": "In our tests of HSE06 on 15 magnetic insulators, beside four in which it gave no value or didn't finish, the electronic permittivity was typically 6% from the measured one, and no crystal's mean error was much over 10%, except in two compounds of Eu, whose values were 20 and 51% too high, but no tested crystal was molecular or hydrogen-bonded or was made of layers or chains or had a moment on a 4d or 5d metal."}, "notes": ["The indices and the reflectance, at normal incidence, hold well below the gap and above the vibrations, and the polarisability is by Clausius and Mossotti's relation. A single permittivity is a mean over directions, and the single index and the reflectance follow from the mean electronic permittivity. The principal indices are listed lowest first, and the birefringence is their spread.", "Tensors have x along a and y in the plane of a and b, and a Born tensor is that of the atom at its site's listed position, with a row for each direction of the field. An element's sites are numbered in the structure's order.", "The structure's stability wasn't tested in HSE06.", "The remaining notes are on the crystal's structure and ground state.", "Without a U, the gap in r²SCAN+rVV10 of a compound with moments on an open d shell can be several times too narrow.", "r²SCAN+rVV10 can choose the wrong magnetic order, or give one to a crystal that really has none."], "caution": "Some of these results are doubtful; see the notes after them.", "values": {"electronic_permittivity": 3.45, "refractive_index": 1.86, "principal_refractive_indices": [1.743, 1.821, 1.999], "birefringence": 0.256, "reflectance_below_the_gap": 0.09, "electronic_polarisability_Å3_per_formula_unit": 14.4, "electronic_permittivity_tensor": [[4.0, -0.02, 0.01], [-0.02, 3.24, -0.13], [0.01, -0.13, 3.12]], "born_charges_e": [{"site": "Tc", "mean": 2.75, "tensor": [[2.52, -0.56, 0.64], [-0.51, 2.99, 0.2], [0.5, 0.05, 2.72]]}, {"site": "H1", "mean": 0.14, "tensor": [[0.09, 0.01, -0.04], [-0.04, 0.08, -0.12], [-0.05, -0.07, 0.25]]}, {"site": "H2", "mean": 0.09, "tensor": [[0.05, -0.03, 0.03], [-0.02, 0.09, -0.09], [-0.04, -0.07, 0.15]]}, {"site": "H3", "mean": 0.13, "tensor": [[0.23, -0.01, 0], [-0.04, 0, 0.02], [-0.05, -0.01, 0.15]]}, {"site": "C1", "mean": 1.63, "tensor": [[1.81, 0.43, -0.32], [0.46, 1.24, 0.81], [-0.23, 0.76, 1.84]]}, {"site": "C2", "mean": -0.28, "tensor": [[-0.07, 0.05, -0.04], [0.13, -0.16, -0.2], [0.07, -0.1, -0.62]]}, {"site": "O1", "mean": -1.3, "tensor": [[-1.24, -0.52, -0.17], [-0.49, -1.29, -0.91], [-0.16, -0.8, -1.38]]}, {"site": "O2", "mean": -1.3, "tensor": [[-1.15, 0.03, 0.48], [-0.06, -1.03, -0.86], [0.38, -0.72, -1.73]]}, {"site": "Cl1", "mean": -0.83, "tensor": [[-0.32, 0.05, -0.03], [0.18, -1.23, 0.86], [-0.13, 0.7, -0.95]]}, {"site": "Cl2", "mean": -1.02, "tensor": [[-1.93, 0.57, -0.57], [0.39, -0.69, 0.28], [-0.28, 0.26, -0.44]]}]}, "structure": {"cell": {"a": 6.096, "b": 6.379, "c": 8.077, "alpha": 111.21, "beta": 97, "gamma": 108.58}, "sites": [["Tc", "2i", 0.1638, 0.0239, 0.4586], ["H", "2i", 0.2379, 0.7792, -0.031], ["H", "2i", 0.5219, 0.7583, 0.9555], ["H", "2i", 0.3416, 0.6225, 0.0777], ["C", "2i", 0.2158, 0.432, 0.7895], ["C", "2i", 0.3398, 0.6641, 0.9578], ["O", "2i", 0.0068, 0.6922, 0.2401], ["O", "2i", 0.3324, 0.3535, 0.6783], ["Cl", "2i", 0.135, 0.2025, 0.2613], ["Cl", "2i", 0.355, 0.8554, 0.6101]], "relaxed_in": "r²SCAN+rVV10", "starting_structure": "a measured one from the Crystallography Open Database"}, "ground_state": {"method": "r²SCAN+rVV10", "program": "dft", "energy_above_hull_meV_per_atom": 75, "magnetic_order": "antiferromagnetic"}, "notes_on_the_results": {"notes": ["Those differ slightly, which adds to the error of any difference between the runs, and can by itself fail a check.", "The field's k-mesh was a little too coarse. So HSE06's response is corrected by half of the change that PBEsol+U shows from that mesh to a converged one, since HSE06's electronic permittivity changed by about that share in our tests. Uncorrected, the mean electronic permittivity is 3.43."]}, "run_times": {"this_property": ["HSE06 single point (40 atoms, 12 k-points, spin-polarised): 45 s on 16 vCPUs (AMD EPYC).", "HSE06 DFPT permittivity and Born charges with their ground state (40 atoms, 12 k-points, spin-polarised): 53 min on 32 vCPUs (AMD EPYC).", "PBEsol+U single point, 3 runs (40 atoms, spin-polarised): from 10 s (24 k-points) to 23 s (80 k-points) on 16 vCPUs (AMD EPYC), summing to 44 s.", "PBEsol+U search for the lowest filling of the orbitals (40 atoms, 6 k-points, spin-polarised, light settings): 28 s on 4 vCPUs (AMD EPYC).", "PBEsol+U single point with band energies, 3 runs (40 atoms, 80 k-points, spin-polarised): from 28 s (bands at 15 k-points) to 61 s (bands at 111 k-points) on 16 vCPUs (AMD EPYC), summing to 2.1 min.", "PBEsol+U DFPT permittivity and Born charges with their ground state (40 atoms, 12 k-points, spin-polarised): 2.5 min on 16 vCPUs (AMD EPYC).", "PBEsol+U DFPT permittivity and Born charges with their ground state (40 atoms, 36 k-points, further k-points of its own for the field's response, spin-polarised): 76 s on 16 vCPUs (AMD EPYC).", "Together these used 30 vCPU-hours."]}}